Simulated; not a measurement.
{"formula": "Ca2Pd4SnSb3", "space_group": "P-4m2", "property": "orbital make-up of the electronic states", "method": {"name": "r²SCAN, with Löwdin's projections of the states", "program": "our DFT code", "known_error": "In our tests on 61 crystals, our DFT code and VASP agreed within 0.05 eV on a centre and 1 point on a share nine times in ten, but another choice of orbitals often changes a share by 10 to 60% of itself, and typically moves a centre by 0.1 eV, or by 0.3 for an early metal's d and 0.7 for a metal's p."}, "notes": ["Our DFT code projects the states on free atoms' orbitals, made orthogonal by Löwdin's method, and our own script averages over energy, so counts and shares are approximate.", "A shell's centre is the mean energy of the middle 80% of its filled states, over all its element's atoms, and its marks are the means around their 10% and 90% points. Its count includes its share of the bonds, so a formally empty shell has one too.", "Energies are from the Fermi level, and states are counted down to −12 eV, or −17 for Sn 5s, Sn 5p, Sb 5s and Sb 5p. A shell may have gaps between its marks, so its centre is a mean and needn't be a level. Weight in a distant band can pull a mark far out, and the centre too.", "Densities of states are of both spins, and are converged to about 5%, except beside narrow peaks and in dips. Those at the Fermi level are averaged over about 0.1 eV, so beside a steep edge they take in its tail.", "The rest of the states lies in shells that aren't named, such as most elements' outer s, or in no orbital, as between the atoms. Most metals' empty p shells aren't projected on, so their neighbours' counts and shares take in part of that weight.", "The empty d shell of Ca is projected on for the shares, and not for the counts.", "The d shell of Ca is wide enough to take in part of the neighbours' states, so its weight at the Fermi level can be too high.", "These states are calculated without spin–orbit coupling, which would split Sb 5p and Sn 5p."], "structure": {"cell": {"a": 4.5, "c": 11.063}, "sites": [["Ca", "2g", 0, 0.5, 0.2348], ["Pd", "1a", 0, 0, 0], ["Pd", "1b", 0.5, 0.5, 0], ["Pd", "2g", 0, 0.5, 0.6349], ["Sn", "1c", 0.5, 0.5, 0.5], ["Sb", "1d", 0, 0, 0.5], ["Sb", "2g", 0, 0.5, 0.8693]], "relaxed_in": "r²SCAN", "starting_structure": "a calculated one from the Alexandria database"}, "values": {"filled_shells": {"Pd 4d": {"electrons_per_atom": 9.4, "centre_eV": -3.38, "lower_mark_eV": -4.9, "upper_mark_eV": -1.7}, "Sn 5s": {"electrons_per_atom": 1.5, "centre_eV": -7.36, "lower_mark_eV": -10.1, "upper_mark_eV": -1.5}, "Sn 5p": {"electrons_per_atom": 2.8, "centre_eV": -3.26, "lower_mark_eV": null, "upper_mark_eV": -0.6}, "Sb 5s": {"electrons_per_atom": 1.6, "centre_eV": -9.85, "lower_mark_eV": -11.0, "upper_mark_eV": -3.7}, "Sb 5p": {"electrons_per_atom": 3.7, "centre_eV": -3.4, "lower_mark_eV": -5.5, "upper_mark_eV": -0.6}}, "states_at_the_fermi_level_per_eV_per_atom": 0.5, "mean_states_per_eV_per_atom_in_ranges_from_the_fermi_level": {"−1.5 to 0 eV": 0.54, "−0.3 to 0 eV": 0.53, "0 to 0.3 eV": 0.41, "0 to 1.5 eV": 0.33}, "shares_at_the_fermi_level_percent": {"Sb 5p": 36, "Pd 4d": 27, "Ca 3d": 14, "Sn 5p": 8, "Sb 5s": 4, "Sn 5s": 3, "the rest": 9}, "states_at_the_fermi_level_per_eV_per_atom_of_its_element": {"Ca 3d": 0.34, "Pd 4d": 0.33, "Sn 5s": 0.16, "Sn 5p": 0.41, "Sb 5s": 0.06, "Sb 5p": 0.59}}, "ground_state": {"method": "r²SCAN", "program": "our DFT code", "energy_above_hull_meV_per_atom": 44, "magnetic_order": "none"}, "notes_on_the_results": {"notes": ["Part of Sn 5p lies far down, among the s bands, which pull its lower mark down to −7.5 eV, so that isn't given as a value.", "Within 1.5 eV of the Fermi level the density of states, per eV and atom and averaged over about 0.1 eV, is highest (0.63) at −0.90 eV. Within 1.5 eV of the Fermi level it is lowest (0.17) at +1.30 eV."]}, "run_times": {"this_property": ["Our DFT code, r²SCAN single point with density of states, 2 runs (10 atoms, 256 k-points, 1,350-point k-mesh for the density of states): 33 to 42 s each on 16 vCPUs (AMD EPYC).", "Of these, the runs added for the analysis of the shells (methods run: r²SCAN) used 11 vCPU-minutes.", "Of these, the runs added for the analysis of the Fermi level (methods run: r²SCAN) used 8.8 vCPU-minutes.", "A calculation may also rest on runs that weren't added for it."]}}